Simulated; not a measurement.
{"formula": "C18H28CoN14O2S2", "space_group": "P-1", "property": "refractive index and optical absorption", "method": {"name": "r²SCAN+rVV10 by independent particles, moved to HSE06's gap, without excitons, local fields, phonons or spin–orbit coupling", "program": "dft", "known_error": "We have no test on magnets, and in our tests on 54 other crystals with direct gaps over 1.2 eV, it missed the refractive index measured below the gap by 3% on average."}, "notes": ["The onsets share the error of HSE06's gap. In our tests on 44 magnetic insulators of 3d metals, HSE06 missed the measured gap, mostly an edge of absorption, by 0.7 eV on average, and was usually too wide.", "Coordinates of k are in the reciprocal axes of the conventional cell.", "The remaining notes are on the crystal's structure and ground state.", "Without a U, the gap in r²SCAN+rVV10 of a compound with moments on an open d shell can be several times too narrow.", "r²SCAN+rVV10 can choose the wrong magnetic order, or give one to a crystal that really has none."], "caution": "Some of these results are doubtful; see the notes after them.", "structure": {"cell": {"a": 7.501, "b": 8.992, "c": 10.291, "alpha": 114.85, "beta": 91.24, "gamma": 94.48}, "sites": [["Co", "1a", 0, 0, 0], ["C", "2i", 0.0739, 0.8276, 0.675], ["C", "2i", 0.1488, 0.0835, 0.7565], ["C", "2i", 0.1541, 0.685, -0.0035], ["C", "2i", 0.2679, 0.0893, 0.5325], ["C", "2i", 0.3185, 0.2639, 0.1553], ["C", "2i", 0.3913, 0.0387, 0.1478], ["C", "2i", 0.4082, 0.509, 0.5309], ["C", "2i", 0.4157, 0.5547, 0.6912], ["C", "2i", 0.4706, 0.0866, 0.5354], ["O", "2i", -0.0114, 0.4251, 0.6921], ["N", "2i", 0.0641, 0.7696, 0.9676], ["N", "2i", 0.0786, 0.9695, 0.7954], ["N", "2i", 0.1358, 0.8484, 0.564], ["N", "2i", 0.183, 0.0124, 0.6178], ["N", "2i", 0.2607, 0.1052, 0.1023], ["N", "2i", 0.4758, 0.2901, 0.2283], ["N", "2i", 0.4756, 0.853, 0.7746], ["H", "2i", 0.0627, 0.5643, 0.2193], ["H", "2i", 0.0261, 0.7084, 0.67], ["H", "2i", 0.0752, 0.6736, 0.3823], ["H", "2i", 0.1736, 0.2142, 0.8234], ["H", "2i", 0.2086, 0.0236, 0.423], ["H", "2i", 0.2296, 0.215, 0.5762], ["H", "2i", 0.2498, 0.3588, 0.1433], ["H", "2i", 0.2818, 0.5645, 0.7312], ["H", "2i", 0.3221, 0.3932, 0.4781], ["H", "2i", 0.3406, 0.601, 0.5101], ["H", "2i", 0.3893, 0.9093, 0.1227], ["H", "2i", 0.4738, 0.8509, 0.3532], ["H", "2i", 0.4773, 0.8414, 0.5209], ["H", "2i", 0.4779, 0.463, 0.7161], ["S", "2i", 0.2859, 0.5729, 0.0358]], "relaxed_in": "r²SCAN+rVV10", "starting_structure": "a measured one from the Crystallography Open Database"}, "values": {"refractive_index_at_long_wavelengths": 1.65, "electronic_permittivity": 2.73, "refractive_index_at_589_nm": 1.67, "refractive_index_at_589_nm_by_polarisation": {"at 42° from c": 1.59, "at 53° from a": 1.64, "at 22° from b": 1.78}, "birefringence_at_long_wavelengths": 0.175, "birefringence_at_589_nm": 0.19, "abbe_number": 48, "onset_of_direct_absorption_at_1_per_μm_eV": 4.95, "onset_above_band_gap_eV": 1.05, "onset_of_direct_absorption_at_10_per_μm_eV": 5.02, "direct_absorption_at_589_nm_per_μm": 0, "efficiency_of_an_ideal_solar_cell_0.5_μm_thick_by_direct_absorption_percent": 0.0}, "ground_state": {"method": "r²SCAN+rVV10", "program": "dft", "energy_above_hull_meV_per_atom": 196, "magnetic_order": "ferromagnetic", "kind_of_order_is_decided_in_this_method": false}, "notes_on_the_results": {"notes": ["Every transition is moved up by 2.41 eV, which makes the least direct gap 3.93 eV, as in HSE06. The band gap in HSE06 is 3.90 eV, and without phonons nothing is absorbed between the two.", "The transition across r²SCAN+rVV10's least direct gap, at a point near k = (0.22, 0.17, 0), is forbidden or nearly so: its Kane energy 2|p|²/m is under 0.01 eV. No transition at that point up to 3.0 eV higher has a mean Kane energy of 1 eV.", "Direct absorption that is under 1 per μm, but can still matter in a thick piece, begins at the least direct gap of 3.93 eV.", "Some polarisation reaches 1 per μm at 4.03 eV, and each has done so by 6.21 eV. But they don't all reach it at once until 6.49 eV.", "Up to 11 eV, the mean ε₂, smoothed by 0.1 eV, has peaks of 0.46 at 5.1 eV, 1.2 at 6.9 eV, 4.4 at 8.3 eV and 3.3 at 9.0 eV.", "The shift exceeds the gap that it corrects, so the strength of the absorption near the edge is uncertain. Where that absorption is strong, the index is uncertain too, even at long wavelengths. In a magnet one shift for all transitions is crude, and those within an ion's own shell, which colour many such crystals, are missing. Local fields would lower the index and the absorption most for light polarised perpendicular to its layers. In our tests on four layered semiconductors, that index less the one within the layers was 0.2 to 0.6 too high, so a large birefringence may be half the real one, and a small one many times too small or of the wrong sign.", "The remaining notes are on the crystal's structure and ground state.", "Its volume ends 6% smaller than in the measured structure from which it began. The calculation leaves out thermal and zero-point expansion.", "The magnetic order is undecided, since the lowest states are too close to rank with confidence. The spins lie 7.5 Å or more apart and hardly couple, so they would be paramagnetic at all but the lowest temperatures.", "With one of its ions in another spin state, the crystal lies about as low, and the real one may be in that state."]}, "run_times": {"this_property": ["HSE06 single point with band energies (65 atoms, 12 k-points, bands at 7 k-points, spin-polarised): 1.7 min on 32 vCPUs (AMD EPYC).", "r²SCAN+rVV10 single point with independent-particle optics, 2 runs (65 atoms, 72 k-points, spin-polarised): 3.5 min (1 k-point for the optics, 89 empty bands) and 66 min (159 empty bands, k·p interpolation between the k-points) on 16 vCPUs (AMD EPYC).", "Together these used 19 vCPU-hours."]}}